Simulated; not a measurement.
{"formula": "Rb4Mo5O15(SeO3)2·2H2O", "space_group": "C2", "property": "refractive index and optical absorption", "method": {"name": "r²SCAN by independent particles, moved to HSE06's gap, without excitons, local fields, phonons or spin–orbit coupling", "program": "dft", "known_error": "In our tests on 54 crystals with direct gaps over 1.2 eV, it missed the refractive index measured below the gap by 3% on average, while Abbe numbers were about a quarter too high, and absorption near the edge was often only half the measured."}, "notes": ["The onsets share the error of HSE06's gap. In our tests on 35 oxides of early transition metals to which it gave over 4 eV, HSE06's gap was always wider than the measured one, mostly an edge of absorption, by 1.0 eV on average.", "Coordinates of k are in the reciprocal axes of the conventional cell.", "The remaining notes are on the crystal's structure and ground state.", "In a wide-gap oxide of Ti, V, Nb, Ta, Mo or W, the gap in r²SCAN is typically 0 to 15% below the measured edge of absorption, by our tests."], "values": {"refractive_index_at_long_wavelengths": 1.89, "electronic_permittivity": 3.57, "refractive_index_at_589_nm": 1.94, "refractive_index_at_589_nm_by_polarisation": {"at 43° from a": 1.91, "along b": 1.93, "at 24° from c": 1.98}, "birefringence_at_long_wavelengths": 0.064, "birefringence_at_589_nm": 0.067, "abbe_number": 24, "onset_of_direct_absorption_at_1_per_μm_eV": 4.21, "onset_above_band_gap_eV": 0.1, "onset_of_direct_absorption_at_10_per_μm_eV": 4.95, "direct_absorption_at_589_nm_per_μm": 0, "efficiency_of_an_ideal_solar_cell_0.5_μm_thick_by_direct_absorption_percent": 0.0}, "structure": {"cell": {"a": 19.811, "b": 10.281, "c": 12.183, "beta": 108.85}, "sites": [["Rb", "4c", 0.0123, 0, 0.2465], ["Rb", "4c", 0.1734, 0.8053, 0.7696], ["Rb", "4c", 0.1805, 0.2109, 0.9186], ["Rb", "4c", 0.1881, 0.761, 0.4149], ["Mo", "2a", 0, 0.3381, 0], ["Mo", "2b", 0, 0.6374, 0.5], ["Mo", "4c", 0.0986, 0.8454, 0.0408], ["Mo", "4c", 0.0991, 0.127, 0.5609], ["Mo", "4c", 0.1444, 0.4432, 0.629], ["Mo", "4c", 0.1464, 0.5338, 0.1071], ["H", "4c", 0.1903, 0.2035, 0.2253], ["H", "4c", 0.1638, 0.2747, 0.3754], ["H", "4c", 0.193, 0.0675, 0.1739], ["H", "4c", 0.1975, 0.395, 0.3369], ["Se", "4c", 0.0074, 0.6193, 0.83], ["Se", "4c", 0.0196, 0.3575, 0.3377], ["O", "2a", 0, 0.894, 0], ["O", "2b", 0, 0.0853, 0.5], ["O", "4c", 0.0339, 0.2355, 0.9197], ["O", "4c", 0.0419, 0.7406, 0.4315], ["O", "4c", 0.0552, 0.311, 0.6296], ["O", "4c", 0.056, 0.5109, 0.9321], ["O", "4c", 0.0568, 0.7542, 0.8582], ["O", "4c", 0.0594, 0.4659, 0.446], ["O", "4c", 0.0596, 0.6658, 0.1158], ["O", "4c", 0.0711, 0.2254, 0.3797], ["O", "4c", 0.0765, 0.5801, 0.633], ["O", "4c", 0.081, 0.4002, 0.1216], ["O", "4c", 0.1167, 0.064, 0.6991], ["O", "4c", 0.1297, 0.9056, 0.1805], ["O", "4c", 0.1303, 0.9549, 0.9637], ["O", "4c", 0.1363, 0.0136, 0.4954], ["O", "4c", 0.1635, 0.7028, 0.0531], ["O", "4c", 0.1651, 0.268, 0.588], ["O", "4c", 0.1862, 0.4382, 0.7752], ["O", "4c", 0.1969, 0.159, 0.1587], ["O", "4c", 0.1902, 0.5487, 0.254], ["O", "4c", 0.2017, 0.5269, 0.5757], ["O", "4c", 0.2048, 0.4467, 0.0581], ["O", "4c", 0.2061, 0.3038, 0.3581]], "relaxed_in": "r²SCAN", "starting_structure": "a measured one from the Crystallography Open Database"}, "ground_state": {"method": "r²SCAN", "program": "dft", "energy_above_hull_meV_per_atom": 1, "magnetic_order": "none"}, "notes_on_the_results": {"notes": ["Every transition is moved up by 1.00 eV, which makes the least direct gap 4.12 eV, as in HSE06. That is also its band gap.", "The transition across r²SCAN's least direct gap, at the zone-boundary point k = (1, 0, 0), is forbidden or nearly so: its Kane energy 2|p|²/m is under 0.01 eV. The first transition at that point whose mean Kane energy is 1 eV or more lies 1.23 eV higher.", "Some polarisation reaches 1 per μm at 4.19 eV, and each has done so by 4.41 eV. But they don't all reach it at once until 4.70 eV.", "Up to 11 eV, the mean ε₂, smoothed by 0.1 eV, has peaks of 4.9 at 5.9 eV, 3.6 at 9.0 eV, 3.5 at 10.1 eV and 3.5 at 10.7 eV."]}, "run_times": {"this_property": ["HSE06 single point with band energies (76 atoms, 6 k-points, bands at 5 k-points): 3.0 min on 32 vCPUs (Intel Xeon).", "r²SCAN single point with independent-particle optics (76 atoms, 18 k-points, 571 bands, k·p interpolation between the k-points): 4.9 min on 16 vCPUs (Intel Xeon).", "r²SCAN single point with independent-particle optics (76 atoms, 18 k-points, 1 k-point for the optics, 172 empty bands): 4.3 min on 16 vCPUs (Intel Xeon).", "Together these used 4.0 vCPU-hours."]}}